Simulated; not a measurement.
{"formula": "HfTiPd2", "space_group": "P4/mmm", "property": "orbital make-up of the electronic states", "method": {"name": "r²SCAN, with Löwdin's projections of the states", "program": "our DFT code", "known_error": "In our tests on 61 crystals, our DFT code and VASP agreed within 0.05 eV on a centre and 1 point on a share nine times in ten, but another choice of orbitals often changes a share by 10 to 60% of itself, and typically moves a centre by 0.1 eV, or by 0.3 for an early metal's d and 0.7 for a metal's p."}, "notes": ["Our DFT code projects the states on free atoms' orbitals, made orthogonal by Löwdin's method, and our own script averages over energy, so counts and shares are approximate.", "A shell's centre is the mean energy of the middle 80% of its filled states, over all its element's atoms, and its marks are the means around their 10% and 90% points. Its count includes its share of the bonds, so a formally empty shell has one too.", "Energies are from the Fermi level, and states are counted down to −12 eV, or −17 for Hf 5d and Ti 3d. A shell may have gaps between its marks, so its centre is a mean and needn't be a level. Weight in a distant band can pull a mark far out, and the centre too.", "Densities of states are of both spins, and are converged to about 5%, except beside narrow peaks and in dips. Those at the Fermi level are averaged over about 0.1 eV, so beside a steep edge they take in its tail.", "The rest of the states lies in shells that aren't named, such as most elements' outer s, or in no orbital, as between the atoms. Most metals' empty p shells aren't projected on, so their neighbours' counts and shares take in part of that weight.", "These states are calculated without spin–orbit coupling, which would split Hf 5d.", "The remaining notes are on the crystal's structure and ground state.", "r²SCAN can give a metal moments that are too large, or that the real one lacks, and can choose the wrong order."], "caution": "The crystal's structure or ground state is in some doubt; see the notes after the results.", "structure": {"cell": {"a": 4.145, "c": 3.883}, "sites": [["Hf", "1a", 0, 0, 0], ["Ti", "1c", 0.5, 0.5, 0], ["Pd", "2e", 0, 0.5, 0.5]], "relaxed_in": "r²SCAN", "starting_structure": "a calculated one from the Alexandria database"}, "values": {"filled_shells": {"Hf 5d": {"electrons_per_atom": 3.0, "centre_eV": -2.57, "lower_mark_eV": -5.1, "upper_mark_eV": -0.4}, "Ti 3d": {"electrons_per_atom": 2.8, "centre_eV": -1.61, "lower_mark_eV": -4.7, "upper_mark_eV": -0.2}, "Pd 4d": {"electrons_per_atom": 9.2, "centre_eV": -3.88, "lower_mark_eV": -5.1, "upper_mark_eV": -2.4}}, "states_at_the_fermi_level_per_eV_per_atom": 0.68, "mean_states_per_eV_per_atom_in_ranges_from_the_fermi_level": {"−1.5 to 0 eV": 0.74, "−0.3 to 0 eV": 0.69, "0 to 0.3 eV": 0.78, "0 to 1.5 eV": 0.93}, "shares_at_the_fermi_level_percent": {"Ti 3d": 41, "Hf 5d": 27, "Pd 4d": 17, "the rest": 15}, "states_at_the_fermi_level_per_eV_per_atom_of_its_element": {"Hf 5d": 0.73, "Ti 3d": 1.12, "Pd 4d": 0.24}}, "ground_state": {"method": "r²SCAN", "program": "our DFT code", "energy_above_hull_meV_per_atom": 85, "magnetic_order": "antiferromagnetic"}, "notes_on_the_results": {"notes": ["Within 1.5 eV of the Fermi level the density of states, per eV and atom and averaged over about 0.1 eV, is highest (1.12) at +1.35 eV. Within 1.5 eV of the Fermi level it is lowest (0.46) at the lower end of that range.", "The remaining notes are on the crystal's structure and ground state.", "In its magnetic order, a distortion strains the crystal by up to 0.3%, which is averaged out in the structure that is given."]}, "run_times": {"this_property": ["Our DFT code, r²SCAN single point with density of states (8 atoms, 441 k-points, 2,304-point k-mesh for the density of states, spin-polarised): 1.8 min on 16 vCPUs (Intel Xeon)."]}}